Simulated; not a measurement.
{"formula": "Ca2CrN2", "space_group": "C2/m", "property": "relaxed structure and formation energy", "method": {"name": "r²SCAN", "program": "dft", "known_error": "On magnetic metals in our tests, it missed measured formation enthalpies by 0.08 eV per atom and volumes by 2% on average. Its competing phases and elements may have used any of our builds. Put on one zero, their energies agreed within 0.13 meV per atom in nine of ten, but about one magnetic run in fifty ended in another state."}, "notes": ["A learned potential took the relaxation's first steps, and DFT finished it. No distortion of lower symmetry was looked for, except any that an order of spins or orbitals brings, so the crystal may be unstable against one.", "The hull is built from a list of measured and predicted phases of these elements, in the same method. Most of those were relaxed by a learned potential and then loosely by DFT, which in a few left the potential's cell as it was.", "In our tests the cohesive energies of 22 transition metals missed by 0.4 eV per atom on average, and a compound carries its elements' errors in proportion.", "The states at the Fermi level are averaged over about 0.1 eV.", "A label such as Ca1 counts that element's sites, in the structure's order.", "The formation energy is relative to fcc Ca, antiferromagnetic bcc Cr and N₂ molecules.", "Our list of phases has no other structure of this formula, so none was compared.", "The relaxed crystal is itself among the listed phases, one from the Materials Project.", "r²SCAN can give a metal moments that are too large, or that the real one lacks, and can choose the wrong order.", "r²SCAN puts the magnetic metals Cr, Fe and Co too low in energy beside many of their compounds, so this crystal's energy above the hull may be too high."], "caution": "Some of these results are doubtful; see the notes after them.", "values": {"formation_energy_eV_per_atom": -0.899, "energy_above_hull_meV_per_atom": 117, "cohesive_energy_eV_per_atom": 4.35, "band_gap_eV": 0.0, "states_at_fermi_level_per_eV_per_atom": 0.16, "unenhanced_sommerfeld_coefficient_mJ_per_K2_per_mol_of_atoms": 0.39, "density_g_per_cm3": 3.42, "volume_Å3_per_atom": 15.55, "magnetic_order": "antiferromagnetic", "kind_of_order_is_decided_in_this_method": true, "net_moment_μB_per_formula_unit": 0.0, "dimensions_of_bonding": 3, "is_polar": false, "nearest_neighbours_Å": {"Cr–N": 1.76, "Ca–N": 2.37}, "neighbours": {"Ca1": "4 N (1 at 2.37, 2 at 2.52 and 1 at 2.60 Å) [CaN₄, with angles of 89, 97 and 165°]", "Ca2": "5 N at 2.46 to 2.62 Å [CaN₅ square pyramid]", "Cr": "3 N (1 at 1.76, 1 at 1.86 and 1 at 1.93 Å) and 1 Cr at 2.55 Å [CrN₃, flat, with angles of 96, 116 and 148°]", "N1": "1 Cr at 1.76 Å and 5 Ca at 2.37 to 2.62 Å", "N2": "2 Cr at 1.86 and 1.93 Å (84° apart) and 4 Ca (1 at 2.46, 2 at 2.52 and 1 at 2.58 Å)"}, "shortest_distances_of_other_pairs_Å": {"Ca–Cr": 2.98, "Ca–Ca": 3.28}, "lowest_mixture_of_other_formulas": [{"formula": "Ca3CrN3", "space_group": "Cmcm", "share_of_atoms": 0.933, "formation_energy_eV_per_atom": -1.089, "structure_is_from": "the Materials Project"}, {"formula": "Cr", "share_of_atoms": 0.067}], "energy_above_that_mixture_meV_per_atom": 117}, "structure": {"cell": {"a": 10.91, "b": 5.001, "c": 6.526, "beta": 119.14}, "sites": [["Ca", "4i", 0.0317, 0, 0.2732], ["Ca", "4i", 0.3226, 0, 0.8818], ["Cr", "4i", 0.3671, 0, 0.3704], ["N", "4i", 0.1951, 0, 0.1331], ["N", "4i", 0.4894, 0, 0.7057]], "relaxed_in": "r²SCAN", "before_relaxation": {"source": "a calculated one from the Alexandria database", "space_group": "C2/m", "cell": {"a": 10.928, "b": 5.035, "c": 6.573, "beta": 119.47}, "sites": [["Ca", "4i", 0.0332, 0, 0.2754], ["Ca", "4i", 0.3194, 0, 0.8797], ["Cr", "4i", 0.3684, 0, 0.3677], ["N", "4i", 0.1941, 0, 0.1313], ["N", "4i", 0.4894, 0, 0.7024]]}}, "notes_on_the_results": {"notes": ["Through its 4 N, Ca1 shares edges with 5 Ca, and corners with 4 Ca (Ca–N–Ca 84 to 167°) and 6 Cr. Through its 5 N, Ca2 shares edges with 7 Ca and 1 Cr, and corners with 4 Ca (Ca–N–Ca 84 to 172°) and 5 Cr. Through its 3 N, Cr shares edges with 1 Ca and 1 Cr, and corners with 11 Ca.", "It has no gap, as the valence and conduction bands overlap, by at least 0.35 eV.", "Its bands, in r²SCAN, touch or overlap only slightly, and that functional can close a real gap."]}, "run_times": {"relaxation_and_ground_state": ["The learned potential PET-OMat, first guess at the structure, which DFT may not use (10 atoms): 8 s on 4 vCPUs (Intel Xeon).", "r²SCAN single point, 2 runs (10 atoms): 13 s (60 k-points, spin-polarised) and 13 s (288 k-points, light settings) on 4 vCPUs (AMD EPYC).", "r²SCAN single point, 21 runs (spin-polarised): from 11 s to 30 s (both of those: 20 atoms, 144 k-points, light settings) on 16 vCPUs (AMD EPYC), summing to 6.5 min.", "r²SCAN relaxation, 6 runs: from 11 s (10 atoms, 240 k-points, 6 steps) to 45 s (20 atoms, 120 k-points, spin-polarised, 9 steps) on 16 vCPUs (AMD EPYC), summing to 2.7 min.", "r²SCAN single point with band energies, 2 runs (10 atoms, 576 k-points, spin-polarised): 29 s (bands at 10 k-points) and 44 s (bands at 396 k-points) on 16 vCPUs (AMD EPYC).", "Together these used 2.8 vCPU-hours."]}}